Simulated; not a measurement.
{"formula": "La2MgVO6", "space_group": "R-3", "property": "band gap and magnetic moments under pressure", "method": {"name": "r²SCAN+U (U = 1 eV on V), from cells of slightly less and more volume with the shape and atoms relaxed, at 0 K", "program": "dft", "known_error": "In our tests of r²SCAN on nine mostly stiff crystals without moments, the gap's dE/d ln V was on average 1.0 eV from the measured one and its dE/dP 7 meV per GPa, though a soft crystal's error per GPa can be many times that, and those tests say nothing of a magnet's slopes."}, "notes": ["The remaining notes are on the crystal's structure and ground state.", "r²SCAN+U can choose the wrong magnetic order, or give one to a crystal that really has none.", "A U can give moments to a compound with one d electron that really has none, as it does the metal SrVO₃, and VO₂, whose ions really pair."], "caution": "Some of these results are doubtful; see the notes after them.", "structure": {"cell": {"a": 5.574, "c": 13.274}, "sites": [["La", "6c", 0, 0, 0.2503], ["Mg", "3a", 0, 0, 0], ["V", "3b", 0, 0, 0.5], ["O", "18f", 0.01, 0.4384, 0.2475]], "relaxed_in": "r²SCAN+U (U = 1 eV on V)", "starting_structure": "a calculated one from the Materials Project"}, "values": {"gap_slope_with_pressure_meV_per_GPa": -2.0, "gap_slope_with_log_volume_eV": 0.34, "least_direct_gap_slope_with_log_volume_eV": -0.01, "log_moment_slope_with_log_volume": 0.27, "hydrostatic_bulk_modulus_GPa": 168}, "ground_state": {"method": "r²SCAN+U", "program": "dft", "energy_above_hull_meV_per_atom": 0, "band_gap_eV": 1.19, "magnetic_order": "ferromagnetic"}, "notes_on_the_results": {"notes": ["With 2% less and more volume (steps of 0.02 in ln V), and the shape and atoms relaxed, in the same magnetic order, the pressure changes by +3.52 and −3.21 GPa, which is a bulk modulus of 168 GPa. Each 1% of volume changes a by 0.31% and c by 0.37%.", "The r²SCAN+U gap changes by −7 meV when squeezed and by +6 meV when stretched, so dE/d ln V is 0.34 eV and dE/dP is −2.0 meV per GPa.", "The least direct gap changes by −1 meV when squeezed and by −1 meV when stretched, so its dE/d ln V is −0.01 eV and its dE/dP is 0.1 meV per GPa. The two sides differ, so that slope is rough.", "The integral of the spin density's size, which is 0.12 μB per atom, changes by −0.52% when squeezed and by +0.55% when stretched, so d ln m/d ln V is 0.27. The net moment doesn't change.", "Its elastic constants didn't settle whether the structure is mechanically stable, and these results are for it with its symmetry kept.", "A slope of under 1 eV in the volume is within the method's error, so even its sign is unsure."]}, "run_times": {"this_property": ["r²SCAN+U relaxation in a fixed cell, 5 runs (10 atoms, 7×7×7 k-mesh, spin-polarised): from 10 s (1 step) to 21 s (4 steps) on 16 vCPUs (AMD EPYC), summing to 78 s.", "r²SCAN+U single point with band energies, 3 runs (10 atoms, 7×7×7 k-mesh, spin-polarised): from 10 s (bands at 50 k-points) to 14 s (bands at 51 k-points) on 16 vCPUs (AMD EPYC), summing to 36 s.", "Together these used 30 vCPU-minutes."]}}